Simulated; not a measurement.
{"formula": "Sc4Pt3Cu", "space_group": "R-3m", "property": "vacancy", "of": {"defect": "Cu vacancy", "charge": 0}, "method": {"name": "r²SCAN supercell, relaxed in a fixed cell", "program": "dft", "known_error": "In 25 pure metals the vacancy's energy was 0.3 eV from the measured one on average and up to 1.1 eV off; no alloy or metallic compound was checked, and of magnetic compounds only two oxides, whose O vacancies were 0.3 and 0.9 eV too high."}, "notes": ["It is in a supercell of 56 atoms that repeats every 10.4 Å.", "In the compound the chemical potential of Cu is at most its element's, and wherever it is lower, the vacancy costs less by as much.", "The values leave out spin–orbit coupling."], "structure": {"cell": {"a": 4.622, "c": 22.712}, "sites": [["Sc", "6c", 0, 0, 0.1253], ["Sc", "6c", 0, 0, 0.3752], ["Pt", "3a", 0, 0, 0], ["Pt", "6c", 0, 0, 0.2483], ["Cu", "3b", 0, 0, 0.5]], "relaxed_in": "r²SCAN", "starting_structure": "a calculated one from the Alexandria database"}, "values": {"formation_energy_with_its_atom_put_in_its_element_eV": 0.34, "the_same_with_no_atom_moved_eV": 0.39, "element_as": "fcc Cu (space group Fm-3m)", "change_of_net_moment_muB": 0.0}, "ground_state": {"method": "r²SCAN", "program": "dft", "energy_above_hull_meV_per_atom": 7, "magnetic_order": "none"}, "notes_on_the_results": {"notes": ["Relaxing moves the nearest atoms: 8 Sc by 0.03 Å inwards; 6 Pt by 0.02 Å outwards.", "A learned potential (PET-OMat) gave DFT its first guess, and found no other low minimum by pushing the atoms around this vacancy."]}, "run_times": {"this_property": ["The learned potential PET-OMat, relaxations of a supercell with a vacancy (55 atoms, 1 defect position): 20 s on 16 vCPUs (AMD EPYC).", "r²SCAN relaxation in a fixed cell, 2 runs (3×3×3 k-mesh): 29 s (55 atoms, 5 steps) and 30 s (56 atoms, 4 steps) on 16 vCPUs (AMD EPYC).", "r²SCAN single point, 5 runs: from 14 s (55 atoms, 3×3×3 k-mesh) to 46 s (55 atoms, 162 k-points) on 16 vCPUs, summing to 2.8 min.", "r²SCAN single point (8 atoms, 189 k-points): 10 s on 4 vCPUs (Intel Xeon).", "Together these used 66 vCPU-minutes.", "Its runs, timed or not, include those on the perfect crystal, but not any shared ones behind its element's energy."]}}